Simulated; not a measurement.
{"formula": "ZnSe2O5", "space_group": "Pbcn", "property": "effective masses", "method": {"name": "r²SCAN without spin–orbit coupling or phonons, as the bare bands' conductivity masses, averaged over each edge's carriers at 300 K", "program": "The DFT code and BoltzTraP2 26.3.1", "known_error": "In our tests against HSE06 with spin–orbit coupling, r²SCAN's mean masses were 8% off for the electrons of 12 semiconductors and 13% off for the holes of nine, which were mostly too light."}, "notes": ["A carrier's mass is the harmonic mean over directions.", "The distance to the next band is the least at one k-point, among the states within 0.1 eV of the edge.", "The remaining notes are on the crystal's structure and ground state.", "The gap in r²SCAN is typically 20 to 30% too narrow, by our tests."], "values": {"electron_mass_mₑ": 1.5, "electron_masses_by_direction_mₑ": {"along c": 1.0, "along b": 1.2, "along a": 4.5}, "electron_density_of_states_mass_mₑ": 1.8, "effective_density_of_conduction_states_at_300_K_per_cm3": 6e+19, "conduction_bottom_at": "Γ", "distance_to_the_next_conduction_band_eV": 0.39, "hole_mass_mₑ": 1.4, "hole_masses_by_direction_mₑ": {"along c": 0.66, "along b": 2.3, "along a": 3.9}, "hole_density_of_states_mass_mₑ": 1.7, "effective_density_of_valence_states_at_300_K_per_cm3": 5.8e+19, "valence_top_at": "Γ", "distance_to_the_next_valence_band_eV": 0.08}, "structure": {"cell": {"a": 6.801, "b": 10.436, "c": 6.055}, "sites": [["Zn", "4c", 0, 0.0597, 0.25], ["Se", "8d", 0.1319, 0.3453, 0.0296], ["O", "4c", 0, 0.4309, 0.25], ["O", "8d", 0.1579, 0.0668, 0.5448], ["O", "8d", 0.1951, 0.2097, 0.1569]], "relaxed_in": "r²SCAN", "starting_structure": "a calculated one from the Materials Project"}, "ground_state": {"method": "r²SCAN", "program": "dft", "energy_above_hull_meV_per_atom": 0, "magnetic_order": "none"}, "run_times": {"this_property": ["r²SCAN single point with band energies, 6 runs (32 atoms, 24 k-points): from 12 s (bands at 30 k-points) to 61 s (bands at 320 k-points) on 16 vCPUs (AMD EPYC), summing to 3.3 min.", "r²SCAN single point with band energies (32 atoms, 24 k-points, bands at 1 k-point): 20 s on 4 vCPUs (AMD EPYC).", "BoltzTraP2, band interpolation and Boltzmann transport (32 atoms, 6 bands, 452 irreducible k-points): 11 s on 4 vCPUs (AMD EPYC).", "Together these used 54 vCPU-minutes."]}}